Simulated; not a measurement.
{"formula": "La2CuGaSe5", "space_group": "Cmc2_1", "property": "spin–orbit splittings at the band edges", "method": {"name": "r²SCAN with spin–orbit coupling", "program": "dft", "known_error": "In our tests on 11 semiconductors with no atom heavier than tellurium, r²SCAN's split-off energies were typically 5% under the measured ones (in Carrier and Wei, arXiv:cond-mat/0403409), while its gaps are usually too narrow, and its spin splittings have had only one test against measurement (Sakano et al., arXiv:1205.3005)."}, "notes": ["The bands, and so the gap, were made self-consistent with spin–orbit coupling, with no atom moved.", "The remaining notes are on the crystal's structure and ground state.", "r²SCAN+rVV10 puts Cu's and Ag's filled d levels too high, so such a compound's gap is typically 0.6 to 1.1 eV too narrow, and can close."], "structure": {"cell": {"a": 4.085, "b": 17.989, "c": 11.919}, "sites": [["La", "4a", 0, 0.1174, 0], ["La", "4a", 0, 0.1323, 0.3838], ["Cu", "4a", 0, 0.2457, 0.6018], ["Ga", "4a", 0, 0.4259, 0.2312], ["Se", "4a", 0, 0.0434, 0.6251], ["Se", "4a", 0, 0.2933, 0.0264], ["Se", "4a", 0, 0.3136, 0.3373], ["Se", "4a", 0, 0.3614, 0.6894], ["Se", "4a", 0, 0.4992, 0.903]], "relaxed_in": "r²SCAN+rVV10", "starting_structure": "a calculated one from the Alexandria database"}, "values": {"r²SCAN_gap_without_the_coupling_eV": 0.9, "r²SCAN_gap_with_the_coupling_eV": 0.84, "valence_top_at": "Γ", "conduction_bottom_at": "Γ", "valence_spin_splitting_meV": 0, "valence_spin_splitting_coefficient_α_eV_Å": 0.11, "conduction_spin_splitting_meV": 0, "conduction_spin_splitting_coefficient_α_eV_Å": 0.25}, "ground_state": {"method": "r²SCAN+rVV10", "program": "dft", "energy_above_hull_meV_per_atom": 43, "magnetic_order": "none"}, "notes_on_the_results": {"notes": ["Without the coupling, neither edge is a threefold level that lies clear of the other bands, so no split-off energy is given.", "Spins at the valence edge: the band's two branches lie within 1 meV of each other. Near Γ they part by 2αk, with a linear coefficient α of 0.11 eV Å along [1 0 0], 0.06 along [0 1 0], and next to nothing at right angles to both. The spins circle round the point at right angles to k, in Rashba's pattern. Their component along any one axis makes up at most 78% of their squared length, with each direction of k weighted by its splitting squared. Rashba's pattern makes up 92% of the spins' squared length, with the same weights.", "Spins at the conduction edge: the band's two branches lie within 1 meV of each other. Near Γ they part by 2αk, with a linear coefficient α of 0.25 eV Å along [1 0 0] and next to nothing across it. The spins keep mostly to one axis, along [0 1 0]. Their component along it makes up 100% of their squared length, with each direction of k weighted by its splitting squared. Rashba's pattern makes up 49% of the spins' squared length, with the same weights."]}, "run_times": {"this_property": ["r²SCAN single point, 2 runs (18 atoms): 20 s (24 k-points) and 55 s (120 k-points) on 4 vCPUs (AMD EPYC).", "r²SCAN single point with band energies (18 atoms, 81 k-points, bands at 86 k-points): 35 s on 16 vCPUs (AMD EPYC).", "r²SCAN single point with band energies (18 atoms, 81 k-points, bands at 4 k-points): 49 s on 4 vCPUs (AMD EPYC).", "r²SCAN+SOC single point with band energies (18 atoms, 40 k-points, with a search for the band edges over many further k-points): 2.3 min on 16 vCPUs (AMD EPYC).", "Together these used 55 vCPU-minutes."]}}